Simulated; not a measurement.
{"formula": "BaBiS3", "space_group": "P2_12_12_1", "property": "relaxed structure and formation energy", "method": {"name": "r²SCAN+rVV10", "program": "dft"}, "notes": ["A learned potential took the relaxation's first steps, and DFT finished it. No distortion of lower symmetry was looked for, except any that an order of spins or orbitals brings, so the crystal may be unstable against one.", "The values with spin–orbit coupling rest on a further run, with no atom moved. All the others leave it out. In our tests on four compounds of Pb, formation energies lay 0.12 eV per atom below measured enthalpies on average without the coupling, and 0.03 below with it.", "The hull is built from a list of measured and predicted phases of these elements, in the same method. Most of those were relaxed by a learned potential and then loosely by DFT, which in a few left the potential's cell as it was.", "Without spin–orbit coupling, which lowers free atoms of Tl, Pb, Bi and Po, the cohesive energy is too high.", "A label such as Ba1 counts that element's sites, in the structure's order.", "The formation energy is relative to bcc Ba, rhombohedral Bi and orthorhombic S₈.", "Our list of phases has no other structure of this formula, so none was compared.", "Without spin–orbit coupling, the gap in r²SCAN+rVV10 of a compound of Pb, Bi or Po can be far wider than the real one, as it is in PbTe and Bi₂Te₃.", "With spin–orbit coupling a gap in r²SCAN+rVV10 is usually too narrow, so it needn't be nearer the real one than the gap without."], "caution": "Some of these results are doubtful; see the notes after them.", "structure": {"cell": {"a": 4.322, "b": 15.528, "c": 16.325}, "sites": [["Ba", "4a", 0.2027, 0.1153, 0.4137], ["Ba", "4a", 0.241, 0.9673, 0.1729], ["Bi", "4a", 0.2448, 0.2827, 0.7984], ["Bi", "4a", 0.2492, 0.6236, 0.5305], ["S", "4a", 0.1393, 0.705, 0.8105], ["S", "4a", 0.1389, 0.2261, 0.5856], ["S", "4a", 0.1843, 0.8245, 0.5956], ["S", "4a", 0.213, 0.9053, 0.3698], ["S", "4a", 0.227, 0.4721, 0.4704], ["S", "4a", 0.2282, 0.4286, 0.7254]], "relaxed_in": "r²SCAN+rVV10", "before_relaxation": {"source": "a guess, made by putting other elements into another crystal's structure, and relaxing or resizing it with learned potentials", "space_group": "P2_12_12_1", "cell": {"a": 4.362, "b": 15.64, "c": 16.471}, "sites": [["Ba", "4a", 0.2023, 0.1162, 0.413], ["Ba", "4a", 0.2421, 0.9667, 0.1729], ["Bi", "4a", 0.2455, 0.2841, 0.8001], ["Bi", "4a", 0.2496, 0.6218, 0.5302], ["S", "4a", 0.1276, 0.7068, 0.8103], ["S", "4a", 0.1433, 0.226, 0.5861], ["S", "4a", 0.1796, 0.8264, 0.5964], ["S", "4a", 0.2106, 0.9063, 0.3711], ["S", "4a", 0.2248, 0.4714, 0.4708], ["S", "4a", 0.2295, 0.4285, 0.7259]]}}, "values": {"formation_energy_eV_per_atom": -1.266, "energy_above_hull_meV_per_atom": 2, "cohesive_energy_eV_per_atom": 4.07, "band_gap_eV": 1.08, "gap_is_direct": false, "least_direct_gap_eV": 1.5, "density_g_per_cm3": 5.37, "volume_Å3_per_atom": 27.39, "magnetic_order": "none", "formation_energy_with_spin_orbit_eV_per_atom": -1.21, "band_gap_with_spin_orbit_eV": 0.78, "least_direct_gap_with_spin_orbit_eV": 1.23, "dimensions_of_bonding": 3, "is_polar": false, "nearest_neighbours_Å": {"S–S": 2.11, "Bi–S": 2.55, "Ba–S": 3.09}, "neighbours": {"Ba1": "9 S at 3.10 to 3.46 Å", "Ba2": "9 S at 3.09 to 3.74 Å", "Bi1": "6 S (3 at 2.56 to 2.71 and 3 at 3.08 to 3.42 Å) [1 more S at 3.61 Å]", "Bi2": "6 S (4 at 2.55 to 2.90 and 2 at 3.29 to 3.31 Å)", "S1": "1 S at 2.11 Å, 2 Bi at 2.71 and 3.42 Å and 3 Ba (1 at 3.19, 1 at 3.33 and 1 at 3.74 Å)", "S2": "1 S at 2.11 Å and 4 Ba at 3.10 to 3.46 Å", "S3": "5 Bi at 2.62 to 3.31 Å and 1 Ba at 3.49 Å", "S4": "3 Bi (1 at 2.62, 1 at 2.87 and 1 at 3.15 Å) and 2 Ba at 3.34 and 3.36 Å", "S5 and S6": "1 Bi at 2.55 to 2.56 Å and 4 Ba at 3.09 to 3.28 Å"}, "lowest_mixture_of_other_formulas": [{"formula": "BaBi2S4", "space_group": "P-6", "share_of_atoms": 0.7, "formation_energy_eV_per_atom": -1.084, "structure_is_from": "the Materials Project"}, {"formula": "BaS3", "space_group": "P-42_1m", "share_of_atoms": 0.2, "formation_energy_eV_per_atom": -1.321, "structure_is_from": "the Materials Project"}, {"formula": "BaS", "space_group": "Fm-3m", "share_of_atoms": 0.1, "formation_energy_eV_per_atom": -2.448, "structure_is_from": "the Materials Project"}], "energy_above_that_mixture_meV_per_atom": 2}, "notes_on_the_results": {"notes": ["Its formula gives only the ratio of its atoms. Judged by their distances, some form S2 groups.", "Through its 9 S, Ba1 shares faces with 4 Ba, edges with 4 Ba and 4 Bi, and corners with 4 Ba and 1 Bi. Through its 9 S, Ba2 shares faces with 4 Ba and 1 Bi, edges with 2 Ba and 4 Bi, and corners with 4 Ba and 5 Bi. Through its 6 S, Bi1 shares a face with 1 Ba, edges with 4 Ba and 5 Bi, and corners with 3 Ba and 2 Bi (Bi–S–Bi 167 to 177°). Through its 6 S, Bi2 shares edges with 4 Ba and 7 Bi, and corners with 3 Ba and 2 Bi (Bi–S–Bi 167 to 177°).", "The relaxed crystal is itself among the listed phases, one built by analogy with a form of BaBiSe₃.", "No moments survive from a start with parallel spins.", "The band gap is indirect, from a point near k = (0.44, 0, 0) to Γ. The least direct gap lies at Γ. Here k is in the reciprocal axes of the conventional cell.", "Its band edges weren't searched for again with spin–orbit coupling, so its gap with that may be too wide."], "on_the_method": {"known_error": "On compounds with a large volume per atom in our tests, it missed measured formation enthalpies by 0.06 eV per atom and volumes by 1.7% on average. Its competing phases and elements may have used any of our builds. Put on one zero, their energies agreed within 0.13 meV per atom in nine of ten, but about one magnetic run in fifty ended in another state."}}, "run_times": {"relaxation_and_ground_state": ["The learned potential PET-MAD, first guess at the structure, which DFT may not use (40 atoms): 14 s on 4 vCPUs (AMD EPYC).", "r²SCAN+rVV10 single point, 2 runs (40 atoms): 16 s (8 k-points, spin-polarised) and 27 s (40 k-points) on 16 vCPUs (AMD EPYC).", "r²SCAN+rVV10 single point (40 atoms, 6 k-points): 25 s on 4 vCPUs (AMD EPYC).", "r²SCAN+rVV10 relaxation (40 atoms, 8 k-points, 7 steps): 27 s on 16 vCPUs (AMD EPYC).", "r²SCAN+rVV10 single point with band energies, 3 runs (40 atoms, 8 k-points): from 17 s (bands at 7 k-points) to 23 s (bands at 20 k-points) on 16 vCPUs (AMD EPYC), summing to 61 s.", "r²SCAN+rVV10+SOC single point with band energies (40 atoms, 6 k-points, bands at 13 k-points): 59 s on 16 vCPUs (AMD EPYC).", "Together these used 53 vCPU-minutes."]}}